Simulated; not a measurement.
{"formula": "Ca3GeN3", "space_group": "R-3", "property": "Raman spectrum", "method": {"name": "harmonic modes at Γ, from force constants, Born charges and Raman tensors by perturbation theory in r²SCAN, with Placzek's formula for a powder's areas at 532 nm and 300 K, off resonance", "program": "The DFT code, with our own scripts for the modes, their symmetries and their areas", "known_error": "In our tests on 40 insulators, half of 110 measured Raman lines were met within 1.4%, and nine in ten within 7%; the line of largest area was the one that is measured strongest in 8 of 10 crystals (whose spectra we took from memory), and no efficiency was set against a measured one."}, "notes": ["Strongest means of largest area. Widths aren't calculated, and a narrow line may stand taller.", "Only a few kinds of bond are examined in naming a mode's motion, so it may also stretch others."], "caution": "Some of these results are doubtful; see the notes after them.", "structure": {"cell": {"a": 9.176, "c": 9.289}, "sites": [["Ca", "18f", 0.047, 0.2783, 0.1755], ["Ge", "6c", 0, 0, 0.3695], ["N", "18f", 0.0426, 0.2143, 0.6951]], "relaxed_in": "r²SCAN", "starting_structure": "a calculated one from the Open Quantum Materials Database"}, "values": {"lines_allowed_by_symmetry": 14, "strongest_line_cm-1": 652, "strongest_line_percent_of_area": 34, "strongest_line_efficiency_1e-9_per_cm_per_sr": 6600, "total_efficiency_1e-9_per_cm_per_sr": 19000, "lines": [{"frequency_cm-1": 161, "symmetry": "Ag", "area_percent_of_strongest": 82, "kinetic_energy_and_motion": "Ca 99%"}, {"frequency_cm-1": 171, "symmetry": "Eg", "area_percent_of_strongest": "<1", "kinetic_energy_and_motion": "Ca 55%, Ge 36%"}, {"frequency_cm-1": 197, "symmetry": "Ag", "area_percent_of_strongest": 1, "kinetic_energy_and_motion": "Ca 83%"}, {"frequency_cm-1": 198, "symmetry": "Eg", "area_percent_of_strongest": "<1", "kinetic_energy_and_motion": "Ca 60%, Ge 30%"}, {"frequency_cm-1": 239, "symmetry": "Ag", "area_percent_of_strongest": 17, "kinetic_energy_and_motion": "Ca 79%"}, {"frequency_cm-1": 241, "symmetry": "Eg", "area_percent_of_strongest": "<1", "kinetic_energy_and_motion": "Ca 82%"}, {"frequency_cm-1": 265, "symmetry": "Ag", "area_percent_of_strongest": 15, "kinetic_energy_and_motion": "N 48%, Ca 29%, Ge 23%"}, {"frequency_cm-1": 295, "symmetry": "Eg", "area_percent_of_strongest": "<1", "kinetic_energy_and_motion": "Ca 78%, N 22%"}, {"frequency_cm-1": 326, "symmetry": "Eg", "area_percent_of_strongest": 3, "kinetic_energy_and_motion": "N 59%, Ca 23%, Ge 18%; turns GeN₃ groups"}, {"frequency_cm-1": 354, "symmetry": "Ag", "area_percent_of_strongest": 20, "kinetic_energy_and_motion": "N 65%, Ge 25%; turns GeN₃ groups"}, {"frequency_cm-1": 425, "symmetry": "Ag", "area_percent_of_strongest": 50, "kinetic_energy_and_motion": "N 79%, Ge 21%; bends GeN₃ groups"}, {"frequency_cm-1": 476, "symmetry": "Eg", "area_percent_of_strongest": "<1", "kinetic_energy_and_motion": "N 96%; bends GeN₃ groups"}, {"frequency_cm-1": 593, "symmetry": "Eg", "area_percent_of_strongest": 1, "kinetic_energy_and_motion": "N 89%; stretches Ge–N antisymmetrically"}, {"frequency_cm-1": 652, "symmetry": "Ag", "area_percent_of_strongest": 100, "kinetic_energy_and_motion": "N 96%; stretches Ge–N symmetrically"}], "optical_modes_by_where_symmetry_allows_them": {"Raman": "7Ag + 7Eg", "infrared": "6Au + 6Eu"}, "mean_electronic_permittivity": 5.89}, "ground_state": {"method": "r²SCAN", "program": "dft", "energy_above_hull_meV_per_atom": 0, "magnetic_order": "none"}, "notes_on_the_results": {"notes": ["The line at 161 cm⁻¹ is 82% as strong as the strongest, so a small error could make them change places.", "In the vibration at 652 cm⁻¹, with the largest move of an atom taken as 0.1 Å, the first-order changes of length include +0.10 Å for Ge–N (1.90 Å long), −0.10 to +0.01 Å for Ca–N (2.40 to 2.75 Å long, and changing most at 2.40) and −0.03 Å for Ge–Ge (2.42 Å long).", "With a least direct gap of only 1.16 eV in r²SCAN, the Raman strengths are rough, and in our test a gap of 1.2 eV gave ZnO the wrong strongest line. They grow fast as a gap narrows, so any error in the gap shows in them, and a laser of 2.33 eV that is near the real gap, or above it, gives other strengths, by resonance.", "A separate calculation of its harmonic spectrum, by frozen waves, found no imaginary mode at its own wavevectors.", "The remaining notes are on the crystal's structure and ground state.", "At its size, the gap in r²SCAN is typically 20 to 40% too narrow, by our tests, and can be under half the real one."]}, "run_times": {"this_property": ["r²SCAN DFPT Γ-point phonons, permittivity and Born charges with their ground state (14 atoms, 5×5×5 k-mesh, further k-points of its own for the field's response): 45 s on 16 vCPUs (AMD EPYC).", "r²SCAN DFPT Raman tensors and χ⁽²⁾ with their ground state (14 atoms, 4×4×4 k-mesh, 6×6×6 k-mesh for the density and further k-points of its own for the field's response): 2.0 min on 16 vCPUs (AMD EPYC).", "Together these used 45 vCPU-minutes."]}}